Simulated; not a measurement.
{"formula": "BaAg2TiF8", "space_group": "P2/m", "property": "effective masses", "method": {"name": "r²SCAN without spin–orbit coupling or phonons, as the bare bands' conductivity masses, averaged over each edge's carriers at 300 K", "program": "The DFT code and BoltzTraP2 26.3.1"}, "notes": ["A carrier's mass is the harmonic mean over directions.", "The distance to the next band is the least at one k-point, among the states within 0.1 eV of the edge.", "A density-of-states mass gives the effective density of states at 300 K, and can lie under the conductivity mass where a band isn't parabolic.", "Coordinates of k are in the reciprocal axes of the conventional cell.", "The remaining notes are on the crystal's structure and ground state.", "r²SCAN puts Cu's and Ag's filled d levels too high, so such a compound's gap is typically 1 to 2 eV too narrow, and can close."], "caution": "Some of these results are doubtful; see the notes after them.", "structure": {"cell": {"a": 4.525, "b": 7.607, "c": 5.509, "beta": 96.06}, "sites": [["Ag", "2i", 0, 0.2541, 0], ["Ba", "1g", 0.5, 0, 0.5], ["Ti", "1h", 0.5, 0.5, 0.5], ["F", "2m", 0.0209, 0, 0.7538], ["F", "2n", 0.1547, 0.5, 0.2824], ["F", "4o", 0.3648, 0.3182, 0.6931]], "relaxed_in": "r²SCAN", "starting_structure": "a calculated one from the Alexandria database"}, "values": {"electron_mass_mₑ": 9.5, "electron_masses_by_direction_mₑ": {"at 22° from [10−1]": 7.7, "at 11° from [101]": 9.1, "along b": 13}, "electron_density_of_states_mass_mₑ": 6.6, "effective_density_of_conduction_states_at_300_K_per_cm3": 4.3e+20, "conduction_bottom_at": "zone-boundary point k = (0.5, 0, −0.5)", "distance_to_the_next_conduction_band_eV": 0.07, "hole_mass_mₑ": 8.8, "hole_masses_by_direction_mₑ": {"along b": 3.8, "at 12° from the normal to the ab plane": 16, "at 12° from a": 50}, "hole_density_of_states_mass_mₑ": 15, "effective_density_of_valence_states_at_300_K_per_cm3": 1.4e+21, "valence_top_at": "near k = (0.22, 0, 0.11)", "distance_to_the_next_valence_band_eV": 0.31}, "ground_state": {"method": "r²SCAN", "program": "dft", "energy_above_hull_meV_per_atom": 79, "magnetic_order": "none"}, "notes_on_the_results": {"notes": ["The gap of these bands, 2.18 eV, is well under HSE06's with spin–orbit coupling, 3.68, so their edges may be other states than the real ones, or have other shapes."], "on_the_method": {"known_error": "We have no test on bands as narrow as its electrons' and holes', whose masses depend strongly on the functional, and whose real carriers often hop as small polarons."}}, "run_times": {"this_property": ["r²SCAN single point with band energies, 4 runs (12 atoms, 48 k-points): from 9 s (bands at 92 k-points) to 11 s (bands at 320 k-points) on 16 vCPUs (AMD EPYC), summing to 40 s.", "r²SCAN single point with band energies (12 atoms, 48 k-points, bands at 1 k-point): 9 s on 4 vCPUs (AMD EPYC).", "BoltzTraP2, band interpolation and Boltzmann transport (12 atoms, 5 bands, 351 irreducible k-points): 4 s on 4 vCPUs (AMD EPYC).", "Together these used 12 vCPU-minutes."]}}